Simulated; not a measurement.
{"formula": "Lu2OsPd", "space_group": "P4/mmm", "property": "plasma frequency and Fermi velocity", "method": {"name": "r²SCAN", "program": "The DFT code and BoltzTraP2 26.3.1", "known_error": "In our tests on 28 metals, its plasma frequencies missed the measured ones by 13% in the median and were mostly too high, most of all in the magnets Fe and FeSn, at 1.7 and 2.6 times the measured."}, "notes": ["BoltzTraP2 interpolated the bands from 1575 irreducible k-points. The sums over the Fermi surface are at 300 K, without spin–orbit coupling. The plasma frequency is Drude's, unscreened. All electrons are taken to have one mean free path λ, which isn't calculated. Correlations that make electrons heavier are left out."], "caution": "The crystal's structure or ground state is in some doubt; see the notes after the results.", "values": {"plasma_frequency_eV": 4.01, "rms_fermi_velocity_1e5_m_per_s": 6.46, "resistivity_times_mean_free_path_1e-16_ohm_m2": 21.6, "lowest_plasma_frequency_eV": 3.42, "highest_plasma_frequency_eV": 4.99, "resistivity_times_mean_free_path_along_best_axis_1e-16_ohm_m2": 13.4, "resistivity_times_mean_free_path_along_worst_axis_1e-16_ohm_m2": 31.2}, "structure": {"cell": {"a": 3.372, "c": 6.693}, "sites": [["Lu", "2g", 0, 0, 0.2389], ["Os", "1c", 0.5, 0.5, 0], ["Pd", "1d", 0.5, 0.5, 0.5]], "relaxed_in": "r²SCAN", "starting_structure": "a calculated one from the Alexandria database"}, "ground_state": {"method": "r²SCAN", "program": "dft", "energy_above_hull_meV_per_atom": 0, "magnetic_order": "none"}, "notes_on_the_results": {"notes": ["The plasma frequency is 3.42 eV in the ab plane and 4.99 along c, with a root mean square of 4.01. On their own k-mesh, these sums have 0.28 states per eV and atom at the Fermi level.", "The resistivity times λ is 31.2 × 10⁻¹⁶ Ω m² in the ab plane and 13.4 along c, with a harmonic mean of 21.6.", "The remaining notes are on the crystal's structure and ground state.", "Learned potentials relaxed some other structures of this formula and put them higher, and DFT didn't calculate them, so one may still be lower."]}, "run_times": {"this_property": ["r²SCAN single point with band energies, 6 runs (4 atoms, 512 k-points): from 12 s (bands at 105 k-points) to 31 s (bands at 320 k-points) on 4 vCPUs (Intel Xeon), summing to 2.1 min.", "r²SCAN single point with band energies, 2 runs (4 atoms, 512 k-points): 7 s (bands at 788 k-points) and 7 s (bands at 787 k-points) on 16 vCPUs (Intel Xeon).", "BoltzTraP2, band interpolation and Boltzmann transport, 4 runs (4 atoms, 5 bands): from 11 s (105 irreducible k-points) to 29 s (1,575 irreducible k-points) on 4 vCPUs (AMD EPYC), summing to 66 s.", "Together these used 17 vCPU-minutes."]}}